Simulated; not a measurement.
{"series": "A metal's adatom takes a ligand from the terrace and desorbs (the metal and its face: Ru on Ru(10-10); the element that it takes: Cl; the atoms of that element that it already has: 0; the atoms of that element on the cell's terrace: 6)", "what_changes": "its other ligands, which are O atoms", "about": "These values are gathered from the members' own records, and the series may have further members that aren't given here. A pair of members is compared in the methods that have both. The methods disagree on it if two put it in opposite orders, each by more than any stated margin, and it's otherwise too close to tell if one is within that margin. Signs are counted likewise. A percentage is null where the mean size is within the margin. Agreement between methods doesn't show that they're right.", "quantities": [{"quantity": "the barrier to the ligand's uptake, from the lowest earlier minimum, in eV", "methods_and_checks": ["Plane-wave PAW DFT on slabs in the DFT code, with no zero-point terms. A learned potential proposed the structures, r²SCAN+rVV10 converged them, and any other method is a single point on those. This sort of step hasn't been checked against measurements. In a related check of 14 measured bonds of H, O, Cl and I atoms to metals, r²SCAN+rVV10 overbound by a mean 12% (28% in the four with a halogen), where RPBE erred by 5%. RPBE has no dispersion term, so can put a state that dispersion binds, as it does a large adsorbed molecule, far too high. The methods' agreement is therefore also counted without it. Each member's path starts from just one arrangement. So a difference of several tenths of an eV, or as much as a barrier itself, may only reflect the side from which the ligand comes, or a missed path."], "members": [{"member": "1", "note": "The path rises with no saddle. It counts from a form of the surface 0.37 eV below the prepared one."}, {"member": "2", "note": "Its own record lists a doubt.", "r²SCAN+rVV10": 0.52, "rev-vdW-DF2": 0.44, "RPBE": 0.22}, {"member": "3", "note": "Its own record lists a doubt. Its saddle is very loose, or another motion's. The barrier's saddle is that of a move before the uptake, with the new bond's atoms still 3.7 Å apart. Its path ends 0.27 eV above the lowest adsorbed product found. The new bond forms over another saddle than the barrier's, which r²SCAN+rVV10 puts at +0.37 eV from the surface before the step.", "r²SCAN+rVV10": 0.55, "rev-vdW-DF2": 0.54, "RPBE": 0.79}], "agreement": {"margin": 0.03, "all methods but RPBE": {"on_each_member's_sign": {"agree": 2, "disagree": 0}, "on_each_pair's_order": {"agree": 0, "disagree": 0, "too_close_to_tell": 1}}, "all methods": {"on_each_member's_sign": {"agree": 2, "disagree": 0}, "on_each_pair's_order": {"agree": 0, "disagree": 0, "too_close_to_tell": 1}}, "rev-vdW-DF2 against r²SCAN+rVV10": {"on_each_member's_sign": {"agree": 2, "disagree": 0}, "on_each_pair's_order": {"agree": 0, "disagree": 0, "too_close_to_tell": 1}, "mean_difference": -0.045, "mean_absolute_difference_as_percent_of_the_mean_size": 8.4, "mean_absolute_difference_in_changes_between_members_as_percent_of_their_mean_size": 233.3}, "RPBE against r²SCAN+rVV10": {"on_each_member's_sign": {"agree": 2, "disagree": 0}, "on_each_pair's_order": {"agree": 0, "disagree": 0, "too_close_to_tell": 1}, "mean_difference": -0.03, "mean_absolute_difference_as_percent_of_the_mean_size": 50.5, "mean_absolute_difference_in_changes_between_members_as_percent_of_their_mean_size": 1800.0}}}, {"quantity": "the reaction energy of the ligand's uptake, to the lowest adsorbed product found, in eV", "methods_and_checks": ["Plane-wave PAW DFT on slabs in the DFT code, with no zero-point terms. A learned potential proposed the structures, r²SCAN+rVV10 converged them, and any other method is a single point on those. This sort of step hasn't been checked against measurements. In a related check of 14 measured bonds of H, O, Cl and I atoms to metals, r²SCAN+rVV10 overbound by a mean 12% (28% in the four with a halogen), where RPBE erred by 5%. RPBE has no dispersion term, so can put a state that dispersion binds, as it does a large adsorbed molecule, far too high. The methods' agreement is therefore also counted without it."], "members": [{"member": "1", "note": "Its own record lists a doubt. It counts from a form of the surface 0.37 eV below the prepared one.", "r²SCAN+rVV10": -0.76, "rev-vdW-DF2": -0.66, "RPBE": -0.39}, {"member": "2", "note": "Its own record lists a doubt.", "r²SCAN+rVV10": 0.33, "rev-vdW-DF2": 0.22, "RPBE": -0.19}, {"member": "3", "note": "Its own record lists a doubt.", "r²SCAN+rVV10": -0.89, "rev-vdW-DF2": -0.77, "RPBE": -0.52}], "agreement": {"margin": 0.03, "all methods but RPBE": {"on_each_member's_sign": {"agree": 3, "disagree": 0}, "on_each_pair's_order": {"agree": 3, "disagree": 0}}, "all methods": {"on_each_member's_sign": {"agree": 2, "disagree": 1}, "on_each_pair's_order": {"agree": 3, "disagree": 0}}, "rev-vdW-DF2 against r²SCAN+rVV10": {"on_each_member's_sign": {"agree": 3, "disagree": 0}, "on_each_pair's_order": {"agree": 3, "disagree": 0}, "mean_difference": 0.0367, "mean_absolute_difference_as_percent_of_the_mean_size": 16.7, "mean_absolute_difference_in_changes_between_members_as_percent_of_their_mean_size": 18.9}, "RPBE against r²SCAN+rVV10": {"on_each_member's_sign": {"agree": 2, "disagree": 1}, "on_each_pair's_order": {"agree": 3, "disagree": 0}, "mean_difference": 0.0733, "mean_absolute_difference_as_percent_of_the_mean_size": 63.6, "mean_absolute_difference_in_changes_between_members_as_percent_of_their_mean_size": 73.0}}}, {"quantity": "the desorption energy of the lowest adsorbed product found, in eV", "methods_and_checks": ["Plane-wave PAW DFT on slabs in the DFT code, with no zero-point terms. A learned potential proposed the structures, r²SCAN+rVV10 converged them, and any other method is a single point on those. This sort of step hasn't been checked against measurements. In a related check of 14 measured bonds of H, O, Cl and I atoms to metals, r²SCAN+rVV10 overbound by a mean 12% (28% in the four with a halogen), where RPBE erred by 5%. RPBE has no dispersion term, so can put a state that dispersion binds, as it does a large adsorbed molecule, far too high. The methods' agreement is therefore also counted without it."], "members": [{"member": "1", "note": "Its own record lists a doubt.", "r²SCAN+rVV10": 6.05, "rev-vdW-DF2": 5.99, "RPBE": 3.92}, {"member": "2", "note": "Its own record lists a doubt.", "r²SCAN+rVV10": 5.41, "rev-vdW-DF2": 4.97, "RPBE": 3.0}, {"member": "3", "note": "Its own record lists a doubt.", "r²SCAN+rVV10": 6.58, "rev-vdW-DF2": 5.89, "RPBE": 3.16}], "agreement": {"margin": 0.03, "all methods but RPBE": {"on_each_member's_sign": {"agree": 3, "disagree": 0}, "on_each_pair's_order": {"agree": 2, "disagree": 1}}, "all methods": {"on_each_member's_sign": {"agree": 3, "disagree": 0}, "on_each_pair's_order": {"agree": 2, "disagree": 1}}, "rev-vdW-DF2 against r²SCAN+rVV10": {"on_each_member's_sign": {"agree": 3, "disagree": 0}, "on_each_pair's_order": {"agree": 2, "disagree": 1}, "mean_difference": -0.397, "mean_absolute_difference_as_percent_of_the_mean_size": 6.6, "mean_absolute_difference_in_changes_between_members_as_percent_of_their_mean_size": 53.8}, "RPBE against r²SCAN+rVV10": {"on_each_member's_sign": {"agree": 3, "disagree": 0}, "on_each_pair's_order": {"agree": 2, "disagree": 1}, "mean_difference": -2.65, "mean_absolute_difference_as_percent_of_the_mean_size": 44.1, "mean_absolute_difference_in_changes_between_members_as_percent_of_their_mean_size": 110.3}}}, {"quantity": "the reaction energy, to the product in the gas, in eV", "methods_and_checks": ["Plane-wave PAW DFT on slabs in the DFT code, with no zero-point terms. A learned potential proposed the structures, r²SCAN+rVV10 converged them, and any other method is a single point on those. This sort of step hasn't been checked against measurements. In a related check of 14 measured bonds of H, O, Cl and I atoms to metals, r²SCAN+rVV10 overbound by a mean 12% (28% in the four with a halogen), where RPBE erred by 5%. RPBE has no dispersion term, so can put a state that dispersion binds, as it does a large adsorbed molecule, far too high. The methods' agreement is therefore also counted without it."], "members": [{"member": "1", "note": "Its own record lists a doubt. It counts from a form of the surface 0.37 eV below the prepared one.", "r²SCAN+rVV10": 5.29, "rev-vdW-DF2": 5.32, "RPBE": 3.53}, {"member": "2", "note": "Its own record lists a doubt.", "r²SCAN+rVV10": 5.74, "rev-vdW-DF2": 5.19, "RPBE": 2.81}, {"member": "3", "note": "Its own record lists a doubt.", "r²SCAN+rVV10": 5.7, "rev-vdW-DF2": 5.13, "RPBE": 2.64}], "agreement": {"margin": 0.03, "all methods but RPBE": {"on_each_member's_sign": {"agree": 3, "disagree": 0}, "on_each_pair's_order": {"agree": 1, "disagree": 2}}, "all methods": {"on_each_member's_sign": {"agree": 3, "disagree": 0}, "on_each_pair's_order": {"agree": 1, "disagree": 2}}, "rev-vdW-DF2 against r²SCAN+rVV10": {"on_each_member's_sign": {"agree": 3, "disagree": 0}, "on_each_pair's_order": {"agree": 1, "disagree": 2}, "mean_difference": -0.363, "mean_absolute_difference_as_percent_of_the_mean_size": 6.9, "mean_absolute_difference_in_changes_between_members_as_percent_of_their_mean_size": 133.3}, "RPBE against r²SCAN+rVV10": {"on_each_member's_sign": {"agree": 3, "disagree": 0}, "on_each_pair's_order": {"agree": 1, "disagree": 2}, "mean_difference": -2.58, "mean_absolute_difference_as_percent_of_the_mean_size": 46.3, "mean_absolute_difference_in_changes_between_members_as_percent_of_their_mean_size": 288.9}}}]}